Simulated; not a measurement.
{"formula": "ZrCoZn3", "space_group": "P2_1/m", "property": "orbital make-up of the electronic states", "method": {"name": "r²SCAN, with Löwdin's projections of the states", "program": "our DFT code", "known_error": "In our tests on 61 crystals, our DFT code and VASP agreed within 0.05 eV on a centre and 1 point on a share nine times in ten, but another choice of orbitals often changes a share by 10 to 60% of itself, and typically moves a centre by 0.1 eV, or by 0.3 for an early metal's d and 0.7 for a metal's p."}, "notes": ["Our DFT code projects the states on free atoms' orbitals, made orthogonal by Löwdin's method, and our own script averages over energy, so counts and shares are approximate.", "A shell's centre is the mean energy of the middle 80% of its filled states, over all its element's atoms, and its marks are the means around their 10% and 90% points. Its count includes its share of the bonds, so a formally empty shell has one too.", "In our tests against measurement (in arXiv:1505.05245 and arXiv:2007.11150), r²SCAN put the d states of Zn and Cd 1.6 to 3.2 eV too high.", "Energies are from the Fermi level, and states are counted down to −12 eV, or −17 for Zr 4d and Zn 3d. A shell may have gaps between its marks, so its centre is a mean and needn't be a level. Weight in a distant band can pull a mark far out, and the centre too.", "Densities of states are of both spins, and are converged to about 5%, except beside narrow peaks and in dips. Those at the Fermi level are averaged over about 0.1 eV, so beside a steep edge they take in its tail.", "The rest of the states lies in shells that aren't named, such as most elements' outer s, or in no orbital, as between the atoms. Most metals' empty p shells aren't projected on, so their neighbours' counts and shares take in part of that weight.", "The remaining notes are on the crystal's structure and ground state.", "r²SCAN puts the magnetic metals Cr, Fe and Co too low in energy beside many of their compounds, so one that has been made can seem unstable, most of all where that element is among its competing phases.", "r²SCAN can give a metal moments that are too large, or that the real one lacks, and can choose the wrong order."], "caution": "The crystal's structure or ground state is in some doubt; see the notes after the results.", "structure": {"cell": {"a": 6.182, "b": 4.032, "c": 6.215, "beta": 101.81}, "sites": [["Zr", "2e", 0.1628, 0.25, 0.2366], ["Co", "2e", 0.8182, 0.25, 0.4632], ["Zn", "2e", 0.1452, 0.25, 0.7644], ["Zn", "2e", 0.4957, 0.25, 0.6382], ["Zn", "2e", 0.6396, 0.25, 0.0579]], "relaxed_in": "r²SCAN", "starting_structure": "a calculated one from the Alexandria database"}, "values": {"filled_shells": {"Zr 4d": {"electrons_per_atom": 3.6, "centre_eV": -2.0, "lower_mark_eV": -5.6, "upper_mark_eV": -0.4}, "Co 3d": {"electrons_per_atom": 7.9, "centre_eV": -2.21, "lower_mark_eV": -3.8, "upper_mark_eV": -0.9}, "Zn 3d": {"electrons_per_atom": 9.9, "centre_eV": -7.48, "lower_mark_eV": -8.0, "upper_mark_eV": -7.0}}, "states_at_the_fermi_level_per_eV_per_atom": 0.49, "mean_states_per_eV_per_atom_in_ranges_from_the_fermi_level": {"−1.5 to 0 eV": 0.72, "−0.3 to 0 eV": 0.47, "0 to 0.3 eV": 0.5, "0 to 1.5 eV": 0.52}, "shares_at_the_fermi_level_percent": {"Zr 4d": 42, "Co 3d": 24, "Zn 3d": 2, "the rest": 32}, "states_at_the_fermi_level_per_eV_per_atom_of_its_element": {"Zr 4d": 1.03, "Co 3d": 0.59, "Zn 3d": 0.013}}, "ground_state": {"method": "r²SCAN", "program": "our DFT code", "energy_above_hull_meV_per_atom": 88, "magnetic_order": "antiferromagnetic"}, "notes_on_the_results": {"notes": ["Within 1.5 eV of the Fermi level the density of states, per eV and atom and averaged over about 0.1 eV, is highest (1.10) at −1.45 eV. Within 1.5 eV of the Fermi level it is lowest (0.46) at +0.90 eV.", "The remaining notes are on the crystal's structure and ground state.", "In its magnetic order, a distortion strains the crystal by up to 0.4% and shifts atoms by up to 0.02 Å, which is averaged out in the structure that is given."]}, "run_times": {"this_property": ["Our DFT code, r²SCAN single point with density of states (20 atoms, 6×6×6 k-mesh, 1,100-point k-mesh for the density of states, spin-polarised): 3.2 min on 16 vCPUs (AMD EPYC)."]}}